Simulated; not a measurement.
{"step": "CH4* → CH3* + H*", "face": "NiSi(010)", "about": "Part of a network of reactions for the thermal atomic layer deposition of NiSi on itself. The slab was cut from the crystal at rev-vdW-DF2's lattice (a = 5.156, b = 3.364, c = 5.600 Å), and is 6.7 Å thick, with its lowest 40% of atoms held and Ni and Si outermost. In rev-vdW-DF2 its surface energy is 16% above that of the lowest face that was tried, (111), at chemical potentials midway between those of the film's equilibria with its two neighbouring solids. In rev-vdW-DF2's tests of this slab with Cl, CO and an adatom, a finer k-mesh than the energies' moved an energy of adsorption by up to 0.01 eV (0.9%), a wider cell (where the site was the same) by 0.05 eV (3.9%), and more held layers by 0.03 eV (2.3%), where the percentages are of those energies' mean size. Large adsorbates in the wide cell also shift the top atoms sideways, by up to 0.5 Å, which those tests don't cover. ", "method": "Plane-wave PAW DFT in our DFT code. rev-vdW-DF2 made the structures and vibrations, from starts that learned potentials proposed, and r²SCAN+rVV10, optB88-vdW and RPBE are single points on those structures. optB88-vdW is close kin to rev-vdW-DF2, so their agreement shows little, and RPBE has no dispersion, so it binds large fragments too weakly. A star marks what is adsorbed. Each fragment is alone in its cell on a clean face, where a film that grows is crowded and rough. Energies are electronic, with no zero-point energy unless they say so. The slab is Ni40Si40, with its lowest 32 atoms held, in a cell of 1.16 nm² by 22.5 Å, with a dipole correction. Its k-mesh is 2×2 shifted for structures and 3×3 shifted for energies, which are extrapolated from a Gaussian smearing of 0.2 eV. Each energy had a search for lower electronic states. rev-vdW-DF2's also tested for a magnet, and the other methods have spin only where it found one. Wavenumbers are with the slab held still, so by the reduced mass the stretch of a bond to one of its atoms is too low, by up to about half where that atom is much the lighter. Reactants and products are each at their lowest found, and apart, from runs that aren't among those timed here. Free molecules and solids were relaxed in rev-vdW-DF2 too, in cells and meshes of their own, and each method has one cutoff for them and the slab. Atoms count as bonded within 1.22 times the sum of their covalent radii plus 0.1 Å, and hollows of different stacking aren't told apart.", "search": "The learned potential PET-MAD began 18 scans and 40 guesses with the bonds half made, and refined the lowest, which it also tried at 24 other places. Another learned potential climbed from 32 copies of the lowest tops. DFT tried 4 of the lowest paths, and a lower one may exist. Moves between sites and conformers are taken to be faster than the step. One calculator jumped between all these structures, which is the likely cause of any warning on its trajectory's energy.", "known_errors": ["Against 15 barriers of small molecules on Ru, Rh, Ir and NiAl, derived from measurements (three are those of functionals that match molecular beams, one of them RPBE), the mean absolute error was 0.41 eV (46% of the mean size) in rev-vdW-DF2, 0.50 (55%) in r²SCAN+rVV10, 0.35 (39%) in optB88-vdW and 0.16 (18%) in RPBE. On average rev-vdW-DF2 put the 7 from the gas 0.56 eV (77%) too low, the 5 splittings on the surface 0.29 eV (31%) too low and the 3 recombinations 0.28 eV (22%) too high. In rev-vdW-DF2, 29 differences between them of over 0.2 eV (0.87 on average) were 58% off, and 86% had the right sign. So rev-vdW-DF2 missed our pass mark (0.2 eV and 25%, with differences under 50% off and 85% right in sign). RPBE met it. Trends between faces are barely tested. No measured case had a halogen, a precursor or a large ligand, or was on Mo or a silicide.", "A random 162 steps were searched again on PET-MAD alone, about three times as hard and from another seed. In rev-vdW-DF2 its top was over 0.1 eV lower (about 14% of a typical barrier) in 24, and that much higher in 11. Only 10 of the lower ones were converged saddles that lead to the products, and those were at most 0.5 eV lower.", "As a test of the program alone, VASP made r²SCAN+rVV10 single points on the same structures for 1099 steps of smaller fragments without spin. Its barriers differed from our DFT code's by a mean 0.004 eV (0.6% of their mean size), and by at most 0.03."], "outcome": "The top is a saddle that was converged on DFT's forces, with a negative curvature along its mode. DFT relaxations from its two sides gave the structures before and after it. Those could stop at 0.05 eV/Å, so either may be a shelf and no true minimum.", "top_above_the_reactants_eV": {"rev-vdW-DF2": 1.24, "r²SCAN+rVV10": 1.26, "optB88-vdW": 1.32, "RPBE": 1.52, "range": "0.28 eV, 21% of their mean size (0.08 eV without RPBE)"}, "top_above_the_free_molecule_eV": {"rev-vdW-DF2": 1.12, "r²SCAN+rVV10": 1.11, "optB88-vdW": 1.16, "RPBE": 1.59, "range": "0.48 eV, 39% of their mean size (0.05 eV without RPBE)", "signs": "agree"}, "reaction_energy_eV": {"rev-vdW-DF2": -0.56, "r²SCAN+rVV10": -0.83, "optB88-vdW": -0.53, "RPBE": -0.24, "range": "0.59 eV, 109% of their mean size (0.30 eV without RPBE)", "signs": "agree"}, "rates": {"about": "By transition-state theory, at kT/h over the highest in free energy of the top and the two sides, with no tunnelling, diffusion or count of equivalent paths. Where two fragments meet, a constant is per site, and is to be multiplied by both coverages. The adsorbate's atoms vibrate harmonically on a rigid slab, with imaginary modes and those under 50 cm⁻¹ raised to that, which understates the entropy of what is loosely bound.", "°C": [200, 300, 400], "forward": {"rev-vdW-DF2_zero_point_change_to_the_top_eV": -0.11, "rev-vdW-DF2_prefactor_over_the_top_at_300_°C_per_s": "1.6e+10", "log10_rate_constant_per_s": {"rev-vdW-DF2": [-1.8, 0.3, 1.7], "r²SCAN+rVV10": [-2.0, 0.1, 1.6], "optB88-vdW": [-2.6, -0.4, 1.1], "RPBE": [-4.7, -2.1, -0.3], "range": [2.9, 2.4, 2.0], "range_without_RPBE": [0.8, 0.7, 0.6]}}, "backward": {"rev-vdW-DF2_zero_point_change_to_the_top_eV": -0.06, "rev-vdW-DF2_prefactor_over_the_top_at_300_°C_per_s": "1.4e+13", "log10_rate_constant_per_s": {"rev-vdW-DF2": [-5.5, -2.2, 0.2], "r²SCAN+rVV10": [-8.5, -4.7, -2.0], "optB88-vdW": [-6.0, -2.6, -0.2], "RPBE": [-5.0, -1.8, 0.4], "range": [3.5, 2.9, 2.4], "range_without_RPBE": [3.0, 2.5, 2.2]}}, "from_the_gas": {"about": "Of an ideal gas that is trapped at every collision, and then either leaves or takes this step, on 15 sites a nm².", "collisions_per_site_and_s_at_10_Pa": [20000.0, 18000.0, 17000.0], "log10_chance_per_collision": {"rev-vdW-DF2": [-13.2, -11.2, -9.7], "r²SCAN+rVV10": [-13.2, -11.2, -9.7], "optB88-vdW": [-13.7, -11.6, -10.1], "RPBE": [-18.3, -15.4, -13.3], "range": [5.1, 4.2, 3.6], "range_without_RPBE": [0.5, 0.4, 0.4]}}}, "in_rev-vdW-DF2": {"apart": {"CH4*": "no bond to the slab", "CH3*": "C to 1 Si", "H*": "H to 1 Si"}, "along_the_path": {"before": {"eV_against_the_top_on_the_structures_mesh": -1.23, "parting_C1–H3_Å": 1.1, "bonded": "no bond to the slab"}, "top": {"eV_against_the_top_on_the_structures_mesh": 0.0, "parting_C1–H3_Å": 1.77, "bonded": "C to 1 Ni; H to 2 Ni"}, "after": {"eV_against_the_top_on_the_structures_mesh": -0.29, "parting_C1–H3_Å": 2.9, "bonded": "C to 2 Ni; H to 2 Ni"}}, "at_the_top": {"bonds_to_the_slab_Å": {"C1–Ni(s)": [2.09], "H3–Ni(s)": [1.55, 1.76]}, "own_bonds_Å": {"C1–H2": 1.1, "C1–H4": 1.1, "C1–H5": 1.1}, "bader_charge_e": -0.21, "bader_charges_e": {"C1": -0.19, "H2": 0.01, "H3": -0.07, "H4": 0.03, "H5": 0.01}, "work_function_eV": {"clean": 5.01, "with_it": 4.84}, "d_band_centre_of_the_bonded_atoms_when_clean_eV": -1.77, "largest_move_of_a_slab_atom_Å": 0.37, "wavenumbers_cm-1": "526i 93 131 201 379 542 791 831 1143 1398 1411 1561 2951 3048 3054", "structure_Å": "C1 0.00 0.00 2.30; H2 0.62 0.72 2.84; H3 0.12 1.20 1.01; H4 0.29 -1.02 2.58; H5 -1.06 0.17 2.52; Ni(s) 0.41 -0.13 0.26; Ni(s) 0.95 2.34 -0.06"}}, "notes": ["No barrier was sought between the gas and its adsorbed state."], "run_times": ["a search for a fragment's poses with the learned potential PET-MAD (85 atoms): 96 s on 16 vCPUs (Intel Xeon).", "a search for a step's saddles with the learned potential PET-MAD (85 atoms): 1,308 s on 16 vCPUs (AMD EPYC).", "rev-vdW-DF2 search for a saddle and its ends in our DFT code, with the learned potential PET-MAD choosing the steps, 2 runs (85 atoms): 1,384 to 2,275 s each on 16 vCPUs (AMD EPYC, Intel Xeon).", "rev-vdW-DF2 relaxation of a slab in our DFT code (80 atoms): 40 s on 16 vCPUs (Intel Xeon).", "rev-vdW-DF2 single point on a slab in our DFT code, with a search for lower electronic states, 3 runs (80 to 85 atoms): 25 to 569 s each on 16 vCPUs (AMD EPYC, Intel Xeon).", "r²SCAN+rVV10 single point on a slab in our DFT code, with a search for lower electronic states, 2 runs (80 to 85 atoms): 243 to 308 s each on 16 vCPUs (Intel Xeon).", "optB88-vdW single point on a slab in our DFT code, with a search for lower electronic states, 2 runs (80 to 85 atoms): 48 to 167 s each on 16 vCPUs (Intel Xeon).", "RPBE single point on a slab in our DFT code, with a search for lower electronic states, 2 runs (80 to 85 atoms): 28 to 50 s each on 16 vCPUs (AMD EPYC).", "searches for saddles and their ends with a learned potential, and not DFT (85 atoms): 13 s on one shared H100.", "rev-vdW-DF2 force constants of an adsorbate by finite differences in our DFT code (85 atoms): 407 s on 16 vCPUs (AMD EPYC)."]}